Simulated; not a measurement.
{"formula": "C3H3AgN2O3S", "space_group": "P2_1/c", "property": "electric field gradients and quadrupole couplings", "method": {"name": "r²SCAN+rVV10", "program": "dft", "known_error": "In our tests on 74 crystals, 83 quadrupole couplings of various elements lay typically 10% from the measured ones, and within 25% four times in five, though small ones can be far off."}, "notes": ["The gradients are for atoms at rest. Vzz is the tensor's principal value of largest size. A coupling is the size of eQVzz/h, for the isotope's tabulated quadrupole moment Q (Stone, IAEA, INDC(NDS)-0833, 2021). A site's number counts its element's sites in the structure's order.", "Our tests had no ²H, and no ¹⁴N in a molecule. Where water or a CH₃, NH₃ or NH₄ group turns, a measured coupling is an average, and can be far smaller.", "The remaining notes are on the crystal's structure and ground state.", "r²SCAN+rVV10 puts Cu's and Ag's filled d levels too high, so such a compound's gap is typically 0.6 to 1.1 eV too narrow, and can close."], "caution": "Some of these results are doubtful; see the notes after them.", "values": {"sites": {"Ag1": {"Vzz_1e21_V_per_m2": -22.3, "asymmetry": 0.35}, "Ag2": {"Vzz_1e21_V_per_m2": 16.8, "asymmetry": 0.12}, "C1": {"Vzz_1e21_V_per_m2": -2.09, "asymmetry": 0.7}, "C2": {"Vzz_1e21_V_per_m2": -0.79, "asymmetry": 0.48}, "C3": {"Vzz_1e21_V_per_m2": -2.74, "asymmetry": 0.41}, "O1": {"Vzz_1e21_V_per_m2": 12.2, "asymmetry": 0.15, "isotope": "17O", "quadrupole_coupling_size_MHz": 7.52, "highest_NQR_line_MHz": 2.25}, "O2": {"Vzz_1e21_V_per_m2": 12.6, "asymmetry": 0.27, "isotope": "17O", "quadrupole_coupling_size_MHz": 7.81, "highest_NQR_line_MHz": 2.31}, "O3": {"Vzz_1e21_V_per_m2": 12.6, "asymmetry": 0.08, "isotope": "17O", "quadrupole_coupling_size_MHz": 7.82, "highest_NQR_line_MHz": 2.34}, "N1": {"Vzz_1e21_V_per_m2": 7.17, "asymmetry": 0.62, "Vzz_axis": "at 56° to its shortest bond (to C)", "isotope": "14N", "quadrupole_coupling_size_MHz": 3.55, "highest_NQR_line_MHz": 3.21}, "N2": {"Vzz_1e21_V_per_m2": 5.97, "asymmetry": 0.92, "Vzz_axis": "towards a neighbouring N", "isotope": "14N", "quadrupole_coupling_size_MHz": 2.95, "highest_NQR_line_MHz": 2.89}, "H1": {"Vzz_1e21_V_per_m2": 2.93, "asymmetry": 0.06, "isotope": "2H", "quadrupole_coupling_size_MHz": 0.203, "highest_NQR_line_MHz": 0.155}, "H2": {"Vzz_1e21_V_per_m2": 3.11, "asymmetry": 0.15, "isotope": "2H", "quadrupole_coupling_size_MHz": 0.215, "highest_NQR_line_MHz": 0.169}, "H3": {"Vzz_1e21_V_per_m2": 2.81, "asymmetry": 0.07, "isotope": "2H", "quadrupole_coupling_size_MHz": 0.194, "highest_NQR_line_MHz": 0.149}, "S": {"Vzz_1e21_V_per_m2": -0.72, "asymmetry": 0.86, "isotope": "33S", "quadrupole_coupling_size_MHz": 1.22, "highest_NQR_line_MHz": 0.679}}}, "structure": {"cell": {"a": 7.039, "b": 5.471, "c": 14.291, "beta": 90.9}, "sites": [["Ag", "2a", 0, 0, 0], ["Ag", "2b", 0.5, 0, 0], ["C", "4e", 0.1558, 0.0496, 0.2086], ["C", "4e", 0.2527, 0.5907, 0.7759], ["C", "4e", 0.2854, 0.6854, 0.2337], ["O", "4e", 0.175, 0.5691, 0.9531], ["O", "4e", 0.3556, 0.2401, 0.8817], ["O", "4e", 0.5019, 0.6433, 0.9055], ["N", "4e", 0.1299, 0.5807, 0.6308], ["N", "4e", 0.2081, 0.6985, 0.1478], ["H", "4e", 0.1045, 0.2348, 0.2128], ["H", "4e", 0.2182, 0.5787, 0.0934], ["H", "4e", 0.3567, 0.5243, 0.2599], ["S", "4e", 0.3258, -0.005, 0.3886]], "relaxed_in": "r²SCAN+rVV10", "starting_structure": "a measured one from the Crystallography Open Database"}, "ground_state": {"method": "r²SCAN+rVV10", "program": "dft", "energy_above_hull_meV_per_atom": 284, "magnetic_order": "none"}, "notes_on_the_results": {"notes": ["By Löwdin's projections, N1's p orbital along the axis of Vzz holds 1.02 electrons, and the two across it 1.41 each on average; N2's p orbital along the axis of Vzz holds 1.07 electrons, and the two across it 1.39 each on average. These counts move charge from anions to cations, so they compare only between sites with like neighbours, and to about 0.03 electron. In our tests such counts followed large changes of a gradient, but not always those of about 10%.", "Where the asymmetry is near 1, Vzz's sign and axis say little.", "The remaining notes are on the crystal's structure and ground state.", "Its volume ends 6% smaller and its cell's a ends 7% shorter than in the measured structure from which it began. The calculation leaves out thermal and zero-point expansion."]}, "run_times": {"this_property": ["r²SCAN+rVV10 single point with electric field gradients (52 atoms, 80 k-points): 22 s on 16 vCPUs (AMD EPYC).", "r²SCAN+rVV10 single point (52 atoms, 80 k-points): 38 s on 16 vCPUs (AMD EPYC).", "Together these used 16 vCPU-minutes."]}}